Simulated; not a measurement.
{"formula": "Ba2La3Cr3Ti2O15", "space_group": "Cmmm", "property": "band gap", "method": {"name": "HSE06, without phonons or spin–orbit coupling", "program": "dft", "known_error": "In our tests on 44 magnetic insulators of 3d metals, HSE06 missed the measured gap, mostly an edge of absorption, by 0.7 eV on average, and was usually too wide."}, "notes": ["Whether the gap is direct is judged in the zone of the magnetic cell, which is twice as large as the crystal's primitive cell and folds its bands.", "Excitations within a partly filled d shell can absorb light far below this gap.", "The remaining notes are on the crystal's structure and ground state.", "r²SCAN+U can choose the wrong magnetic order, or give one to a crystal that really has none."], "values": {"band_gap_eV": 2.89, "gap_type": "indirect, but nearly direct", "least_direct_gap_eV": 2.9, "sizes_of_the_largest_moments_within_atomic_spheres_μB": {"Cr": 2.37}}, "structure": {"cell": {"a": 5.577, "b": 27.626, "c": 3.926}, "sites": [["Ba", "4i", 0, 0.1979, 0], ["La", "2a", 0, 0, 0], ["La", "4i", 0, 0.403, 0], ["Cr", "2c", 0.5, 0, 0.5], ["Cr", "4j", 0, 0.0983, 0.5], ["Ti", "4j", 0, 0.3018, 0.5], ["O", "2b", 0.5, 0, 0], ["O", "4f", 0.25, 0.25, 0.5], ["O", "4i", 0, 0.095, 0], ["O", "4i", 0, 0.3038, 0], ["O", "8q", 0.2366, 0.3532, 0.5], ["O", "8q", 0.2494, 0.4508, 0.5]], "relaxed_in": "r²SCAN+U (U = 1 eV on Cr and 1.4 eV on Ti)", "starting_structure": "a calculated one from the Materials Project"}, "ground_state": {"method": "r²SCAN+U", "program": "dft", "energy_above_hull_meV_per_atom": 22, "band_gap_eV": 1.81, "magnetic_order": "antiferromagnetic"}, "run_times": {"this_property": ["HSE06 single point with band energies (50 atoms, 15 k-points, bands at 6 k-points, spin-polarised): 1.9 min on 32 vCPUs (AMD EPYC)."]}}